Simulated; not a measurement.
{"formula": "SrCa8Bi6", "space_group": "R-3", "property": "infrared spectrum", "method": {"name": "r²SCAN+rVV10, from the harmonic vibrations at Γ and the Born charges, with the response to a field in r²SCAN", "program": "dft", "known_error": "In our tests of r²SCAN on 200 measured infrared and Raman lines of 41 crystals, half of the frequencies were within 1.6% and nine in ten within 7%, soft ones worst, but no intensity was compared with a measurement."}, "notes": ["By symmetry, the optical modes are 7Ag + 7Eg, seen in Raman spectra alone; and 7Au + 7Eu, seen in infrared spectra alone.", "Only a few kinds of bond are examined in naming a mode's motion, so it may also stretch others.", "The lines are at their harmonic, transverse frequencies. Stability away from Γ wasn't calculated. Intensities are areas, averaged over directions and for a mole of the formula as it's written. A relative one has the largest as 100, and is null where symmetry forbids the line. Brackets give the direction of the field that is absorbed. Only the main shares of the kinetic energy are given.", "The values leave out spin–orbit coupling.", "The remaining notes are on the crystal's structure and ground state.", "Without spin–orbit coupling, the gap in r²SCAN+rVV10 of a compound of Pb, Bi or Po can be far wider than the real one, as it is in PbTe and Bi₂Te₃.", "With spin–orbit coupling a gap in r²SCAN+rVV10 is usually too narrow, so it needn't be nearer the real one than the gap without."], "caution": "Some of these results are doubtful; see the notes after them.", "values": {"infrared_active_lines": 14, "strongest_line_cm-1": 171, "its_intensity_km_per_mol": 1059, "total_intensity_km_per_mol": 3116, "highest_polar_longitudinal_frequency_cm-1": 202, "lines": [{"frequency_cm-1": 43, "symmetry": "Eu (⊥ c)", "relative_intensity": 0, "raman_active": false, "kinetic_energy": "Bi 86%"}, {"frequency_cm-1": 46, "symmetry": "Eg", "relative_intensity": null, "raman_active": true, "kinetic_energy": "Bi 89%"}, {"frequency_cm-1": 54, "symmetry": "Au (∥ c)", "relative_intensity": 0, "raman_active": false, "kinetic_energy": "Bi 84%, Ca 16%"}, {"frequency_cm-1": 55, "symmetry": "Ag", "relative_intensity": null, "raman_active": true, "kinetic_energy": "Bi 85%, Ca 15%"}, {"frequency_cm-1": 59, "symmetry": "Eg", "relative_intensity": null, "raman_active": true, "kinetic_energy": "Bi 91%"}, {"frequency_cm-1": 70, "symmetry": "Ag", "relative_intensity": null, "raman_active": true, "kinetic_energy": "Bi 93%"}, {"frequency_cm-1": 70, "symmetry": "Au (∥ c)", "relative_intensity": 0, "raman_active": false, "kinetic_energy": "Bi 94%"}, {"frequency_cm-1": 74, "symmetry": "Ag", "relative_intensity": null, "raman_active": true, "kinetic_energy": "Bi 99%"}, {"frequency_cm-1": 76, "symmetry": "Eu (⊥ c)", "relative_intensity": 1, "raman_active": false, "kinetic_energy": "Bi 81%"}, {"frequency_cm-1": 79, "symmetry": "Eg", "relative_intensity": null, "raman_active": true, "kinetic_energy": "Bi 92%"}, {"frequency_cm-1": 95, "symmetry": "Au (∥ c)", "relative_intensity": 12, "raman_active": false, "kinetic_energy": "Sr 83%"}, {"frequency_cm-1": 98, "symmetry": "Eu (⊥ c)", "relative_intensity": 7, "raman_active": false, "kinetic_energy": "Sr 66%, Bi 23%"}, {"frequency_cm-1": 111, "symmetry": "Eg", "relative_intensity": null, "raman_active": true, "kinetic_energy": "Ca 90%", "motion": "stretches Ca–Bi"}, {"frequency_cm-1": 114, "symmetry": "Au (∥ c)", "relative_intensity": 81, "raman_active": false, "kinetic_energy": "Ca 81%, Bi 18%", "motion": "stretches Ca–Bi"}, {"frequency_cm-1": 116, "symmetry": "Ag", "relative_intensity": null, "raman_active": true, "kinetic_energy": "Ca 97%", "motion": "stretches Ca–Bi"}, {"frequency_cm-1": 118, "symmetry": "Eu (⊥ c)", "relative_intensity": 81, "raman_active": false, "kinetic_energy": "Ca 87%", "motion": "stretches Ca–Bi"}, {"frequency_cm-1": 136, "symmetry": "Eu (⊥ c)", "relative_intensity": 5, "raman_active": false, "kinetic_energy": "Ca 87%", "motion": "stretches Ca–Bi"}, {"frequency_cm-1": 137, "symmetry": "Eg", "relative_intensity": null, "raman_active": true, "kinetic_energy": "Ca 93%", "motion": "stretches Ca–Bi"}, {"frequency_cm-1": 154, "symmetry": "Ag", "relative_intensity": null, "raman_active": true, "kinetic_energy": "Ca 100%", "motion": "stretches Ca–Bi"}, {"frequency_cm-1": 164, "symmetry": "Au (∥ c)", "relative_intensity": 3, "raman_active": false, "kinetic_energy": "Ca 84%", "motion": "stretches Ca–Bi"}, {"frequency_cm-1": 168, "symmetry": "Au (∥ c)", "relative_intensity": 2, "raman_active": false, "kinetic_energy": "Ca 92%", "motion": "stretches Ca–Bi"}, {"frequency_cm-1": 171, "symmetry": "Eu (⊥ c)", "relative_intensity": 100, "raman_active": false, "kinetic_energy": "Ca 85%", "motion": "stretches Ca–Bi"}, {"frequency_cm-1": 172, "symmetry": "Ag", "relative_intensity": null, "raman_active": true, "kinetic_energy": "Ca 86%", "motion": "stretches Ca–Bi"}, {"frequency_cm-1": 185, "symmetry": "Eg", "relative_intensity": null, "raman_active": true, "kinetic_energy": "Ca 91%", "motion": "stretches Ca–Bi"}, {"frequency_cm-1": 193, "symmetry": "Ag", "relative_intensity": null, "raman_active": true, "kinetic_energy": "Ca 94%", "motion": "stretches Ca–Bi"}, {"frequency_cm-1": 196, "symmetry": "Au (∥ c)", "relative_intensity": 0, "raman_active": false, "kinetic_energy": "Ca 92%", "motion": "stretches Ca–Bi"}, {"frequency_cm-1": 201, "symmetry": "Eu (⊥ c)", "relative_intensity": 2, "raman_active": false, "kinetic_energy": "Ca 95%", "motion": "stretches Ca–Bi"}, {"frequency_cm-1": 204, "symmetry": "Eg", "relative_intensity": null, "raman_active": true, "kinetic_energy": "Ca 98%", "motion": "stretches Ca–Bi"}]}, "structure": {"cell": {"a": 8.983, "c": 23.158}, "sites": [["Sr", "3a", 0, 0, 0], ["Ca", "6c", 0, 0, 0.3331], ["Ca", "18f", 0.0012, 0.3319, 0.1153], ["Bi", "18f", 0.0009, 0.3382, 0.9248]], "relaxed_in": "r²SCAN+rVV10", "starting_structure": "a calculated one from the Open Quantum Materials Database"}, "ground_state": {"method": "r²SCAN+rVV10", "program": "dft", "energy_above_hull_meV_per_atom": 22, "magnetic_order": "none"}, "notes_on_the_results": {"notes": ["The second strongest line, at 118 cm⁻¹, is 81% as strong as the strongest, so a small error could make them change places.", "The Born charges, as means over directions and each element's atoms, are 2.16 for Sr, 1.93 for Ca and −2.93 for Bi. A line's dipole needn't follow from the mean Born charges, since their principal values run from 1.49 to 2.49 for Sr and from 1.65 to 2.55 for Ca."]}, "run_times": {"this_property": ["r²SCAN+rVV10 finite-difference Γ-point phonons with their ground state (15 atoms, 50 k-points): 2.6 min on 16 vCPUs (AMD EPYC).", "r²SCAN DFPT permittivity and Born charges with their ground state (15 atoms, 50 k-points, 6×6×6 k-mesh for the density and further k-points of its own for the field's response): 2.7 min on 16 vCPUs (AMD EPYC).", "Together these used 85 vCPU-minutes."]}}